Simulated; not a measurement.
{"formula": "Sc3Al3C2O5", "space_group": "P6_3/mmc", "property": "refractive index and optical absorption", "method": {"name": "r²SCAN by independent particles, moved to HSE06's gap, without excitons, local fields, phonons or spin–orbit coupling", "program": "dft", "known_error": "In our tests on 54 crystals with direct gaps over 1.2 eV, it missed the refractive index measured below the gap by 3% on average, while Abbe numbers were about a quarter too high, and absorption near the edge was often only half the measured."}, "notes": ["The onsets share the error of HSE06's gap. In our tests on 150 semiconductors to which it gave 1 to 4 eV, HSE06 missed the measured gap by 0.3 eV on average, and was up to about 1 eV too narrow in ionic ones."], "structure": {"cell": {"a": 3.253, "c": 31.527}, "sites": [["Sc", "2a", 0, 0, 0], ["Sc", "4f", "1/3", "2/3", 0.1596], ["Al", "2b", 0, 0, 0.25], ["Al", "4f", "1/3", "2/3", 0.5692], ["C", "4f", "1/3", "2/3", 0.0464], ["O", "2c", "1/3", "2/3", 0.25], ["O", "4e", 0, 0, 0.1912], ["O", "4f", "1/3", "2/3", 0.6277]], "relaxed_in": "r²SCAN", "starting_structure": "a calculated one from the Materials Project"}, "values": {"refractive_index_at_long_wavelengths": 2.4, "electronic_permittivity": 5.74, "refractive_index_at_589_nm": 2.6, "refractive_index_at_589_nm_by_polarisation": {"across c": 2.65, "along c": 2.5}, "birefringence_at_long_wavelengths": 0.098, "birefringence_at_589_nm": 0.153, "abbe_number": null, "onset_of_direct_absorption_at_1_per_μm_eV": 2.84, "onset_above_band_gap_eV": 1.64, "onset_of_direct_absorption_at_10_per_μm_eV": 2.89, "direct_absorption_at_589_nm_per_μm": 0, "efficiency_of_an_ideal_solar_cell_0.5_μm_thick_by_direct_absorption_percent": 3.5}, "ground_state": {"method": "r²SCAN", "program": "dft", "energy_above_hull_meV_per_atom": 20, "magnetic_order": "none"}, "notes_on_the_results": {"notes": ["Every transition is moved up by 0.85 eV, which makes the least direct gap 2.23 eV, as in HSE06. The band gap in HSE06 is 1.20 eV, and without phonons nothing is absorbed between the two.", "The transition across r²SCAN's least direct gap, at Γ, is weak: its Kane energy 2|p|²/m is 0.02 eV, as a mean over polarisations (0.00 across c and 0.04 along c). Several states lie at each end, and the Kane energy is summed over those at one end. The first transition at that point whose mean Kane energy is 1 eV or more lies 1.45 eV higher.", "Direct absorption that is under 1 per μm, but can still matter in a thick piece, begins at the least direct gap of 2.23 eV.", "The polarisations' onsets lie close together: their spread, from where one reaches 1 per μm to where all do, is 0.07 eV.", "Up to 9 eV, the mean ε₂, smoothed, has peaks of 5.7 at 3.7 eV and 6.7 at 6.9 eV.", "The mean index rises by 0.2502 from 656 to 486 nm, for an Abbe number of 6.4, which doesn't count, since the crystal absorbs at or near those wavelengths.", "Sunlight (AM1.5G) offers 40.1 mA/cm² above the band gap of 1.20 eV, of which a film 500 nm thick on a mirror, with no reflection at its front, absorbs 4.6 by direct transitions. With only the radiative loss of a perfect absorber with that gap, a film's efficiency would be 3.5%. With so indirect a gap a real film also absorbs with a phonon's help, as silicon does, and could be far more efficient.", "The remaining notes are on the crystal's structure and ground state.", "At its size, the gap in r²SCAN is typically 20 to 40% too narrow, by our tests, and can be under half the real one."]}, "run_times": {"this_property": ["HSE06 single point with band energies (26 atoms, 64 k-points, bands at 2 k-points): 45 s on 16 vCPUs (AMD EPYC).", "r²SCAN single point with independent-particle optics, 2 runs (26 atoms, 242 k-points): 39 s (1 k-point for the optics, 63 empty bands) and 20 min (98 empty bands) on 4 vCPUs (AMD EPYC).", "Together these used 93 vCPU-minutes."]}}